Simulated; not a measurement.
{"formula": "SrLa2Al2O7", "space_group": "I4/mmm", "property": "Bader charges", "method": {"name": "r²SCAN, with Bader's analysis of the density", "program": "our DFT code", "known_error": "In our tests on over 100 crystals, our DFT code's and VASP's mean charges of an element differed by 0.01 e in the median, and by about 0.3 e at most, in perchlorates, where our DFT code's match a calculation with all the electrons."}, "notes": ["Sites are numbered by element in the order of the structure's list, and are given only where an element's atoms differ by 0.05 e or more.", "A Bader charge is not an oxidation state: in a salt it's usually smaller, and in an alloy it also counts how the atoms share the space.", "Our own script averages the atoms' charges, and gives any maximum of the density on a bond between two like atoms of a non-metal or metalloid to those atoms.", "The remaining notes are on the crystal's structure and ground state.", "The gap in r²SCAN is typically 20 to 30% too narrow, by our tests."], "values": {"mean_charges_e": {"Sr": 1.61, "La": 2.1, "Al": 2.59, "O": -1.57}, "charges_of_unlike_sites_e": {"O1": -1.66, "O2": -1.46, "O3": -1.6}, "mean_basin_volumes_Å3": {"Sr": 14.8, "La": 17.3, "Al": 3.2, "O": 12.7}}, "structure": {"cell": {"a": 3.751, "c": 20.582}, "sites": [["Sr", "2a", 0, 0, 0], ["La", "4e", 0, 0, 0.1801], ["Al", "4e", 0, 0, 0.4107], ["O", "2b", 0, 0, 0.5], ["O", "4e", 0, 0, 0.2992], ["O", "8g", 0, 0.5, 0.099]], "relaxed_in": "r²SCAN", "starting_structure": "a calculated one from the Materials Project"}, "ground_state": {"method": "r²SCAN", "program": "our DFT code", "energy_above_hull_meV_per_atom": 8, "magnetic_order": "none"}, "run_times": {"this_property": ["Our DFT code, r²SCAN single point with Bader charges (12 atoms, 256 k-points): 12 s on 4 vCPUs (AMD EPYC)."]}}